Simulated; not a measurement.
{"material": "amorphous Si₇₁La₂₀B₉ oxynitride with 11% N", "family": "silicate glasses and oxynitrides", "design": {"base": "Si", "second": "La", "second_percent": 20, "third": "B", "third_percent": 9, "fourth": null, "fourth_percent": 0, "nitrogen": 11}, "nominal_atomic_percent": {"B": 3.26, "La": 7.25, "N": 7.01, "O": 56.73, "Si": 25.74}, "method": "One cell of this glass, which learned potentials quenched from the melt and DFT then relaxed. One cell's values scatter about the glass's. Springs kept the hot anions from pairing. So fast a quench leaves more disorder than a real glass has, and the composition may really crystallise or unmix. VASP then calculated the cells in r²SCAN+rVV10 at one k-point, without spin. A cell counts as relaxed if no force is over 0.15 eV/Å. A learned potential proposes how the ions follow a strain or a field, and directions in which it slides are pinned. That can leave one cell's modulus a fifth too high. The moduli are Voigt's averages, an upper bound. Neighbours are counted within 1.32 times the cation's usual distance to its three nearest anions, and their means are over the cations. The mean bond length averages each kind of bond's median. The formation energy is from the elements' crystals and molecules, whose runs had their own cutoff and k-meshes, with no correction. The electrons' responses are plain r²SCAN's. The spectrum is of independent electrons on a finer mesh, with the empty bands raised by HSE06's shift. Tauc's line is fitted where α is 30,000 to 200,000 per cm, and no gap is given where it ends well below the cells' lowest transitions. The index is at 633 nm, from ε∞ in a finite field, with that spectrum's dispersion.", "check_against_measurements": {"summary": "Against measurements on dense films and bulk glasses of oxides and oxynitrides, this method's mean error, and its root-mean-square error in a change, were: density 1% low and 5% (45 cases); Young's modulus 18% low and 21% (29 cases); index 1% high and 3% (34 cases); dielectric constant κ 3% low and 37% (76 cases); Tauc gap 13% low and 23% (31 cases, and 1 with no value). Over amorphous materials of all sorts, they were 1% high and 2% for 50 bond lengths, and 1% high and 13% for 53 coordination numbers. No formation energy or thermal conductivity was compared.", "properties": {"density": {"bar": "met", "least_change_taken_as_resolved": "12%"}, "Young's modulus": {"bar": "missed, with an error in a change of 21% (23% among films), against a bar of 11% and 64% for predicting no change", "least_change_taken_as_resolved": "26%"}, "refractive index": {"bar": "missed, with an error in a change of 4.1% among films, against a bar of 3.5% and 19% for predicting no change", "least_change_taken_as_resolved": "7%"}, "dielectric constant κ": {"bar": "missed, with an error in a change of 37% (45% among films), against a bar of 15% and 90% for predicting no change", "least_change_taken_as_resolved": "57%"}, "Tauc gap": {"bar": "missed, with an error in a change of 23%, against a bar of 9% and 39% for predicting no change", "least_change_taken_as_resolved": "26%"}, "mean bond length": {"bar": "missed, with an error in a change of 2.7% among films, against a bar of 2% and 22% for predicting no change", "least_change_taken_as_resolved": "4%"}, "mean coordination number": {"bar": "missed, with an error in a change of 13% (15% among films), against a bar of 10% and 69% for predicting no change", "least_change_taken_as_resolved": "17%"}}}, "caution": "Some of these results are doubtful; see the notes after them.", "atoms_in_the_cell": {"B": 4, "La": 7, "N": 7, "O": 58, "Si": 26}, "density_g_per_cm3": 3.339, "youngs_modulus_gpa": 71.134, "mean_coordination": 4.405, "mean_bond_length_angstrom": 1.9, "formation_energy_ev_per_atom": -2.857, "bulk_modulus_gpa": 54.342, "shear_modulus_gpa": 27.747, "failures": [], "structure_from_the_learned_potential": {"cubic_cell_side_angstrom": 11.126, "positions_angstrom": {"B": [[3.111, 5.924, 7.183], [9.569, 0.756, 7.437], [8.216, 7.669, 3.858], [6.668, 4.501, 9.445]], "La": [[3.713, 5.034, 0.187], [10.779, 5.559, 0.271], [0.799, 2.519, 2.256], [5.515, 1.59, 9.755], [6.517, 6.522, 6.188], [8.768, 11.121, 1.099], [4.281, 3.253, 6.505]], "N": [[4.353, 5.633, 7.018], [8.664, 4.036, 0.461], [1.739, 6.063, 7.174], [8.958, 7.249, 10.224], [0.017, 0.487, 0.066], [10.26, 0.061, 8.54], [5.478, 8.427, 2.593]], "O": [[0.113, 7.073, 1.766], [3.841, 6.558, 3.648], [6.537, 4.315, 5.553], [5.276, 10.652, 8.978], [1.65, 10.675, 4.911], [1.981, 0.043, 1.79], [10.428, 4.304, 2.294], [1.514, 10.3, 7.568], [3.304, 2.008, 2.649], [0.103, 8.783, 3.858], [7.666, 1.924, 5.189], [8.846, 7.586, 7.451], [10.277, 1.507, 6.542], [7.889, 3.705, 3.216], [3.503, 2.843, 8.765], [6.104, 9.649, 0.638], [3.693, 8.499, 9.267], [7.734, 1.502, 10.783], [0.471, 2.58, 4.475], [10.539, 5.845, 8.561], [2.198, 3.119, 0.061], [7.333, 6.706, 4.025], [5.53, 4.164, 10.042], [6.3, 10.801, 5.783], [2.004, 6.703, 10.487], [4.028, 7.719, 0.504], [7.607, 3.522, 9.128], [9.498, 1.918, 2.083], [4.883, 4.052, 1.861], [2.188, 4.96, 2.087], [6.511, 6.897, 0.401], [6.939, 5.812, 9.04], [5.322, 8.766, 7.228], [5.517, 2.572, 4.012], [10.655, 6.93, 5.803], [0.316, 3.817, 6.86], [1.336, 4.312, 9.224], [1.877, 1.642, 6.44], [7.254, 10.75, 2.759], [8.503, 8.43, 5.034], [10.989, 8.467, 8.748], [8.229, 0.575, 7.346], [4.655, 8.812, 4.947], [1.86, 9.349, 11.037], [3.783, 10.925, 6.394], [2.706, 8.852, 3.216], [4.075, 0.928, 0.276], [4.575, 10.927, 2.608], [5.911, 1.86, 7.213], [3.457, 4.065, 4.182], [1.206, 1.675, 9.082], [6.426, 8.28, 9.434], [10.402, 9.529, 6.479], [10.819, 9.635, 1.544], [9.948, 2.468, 9.72], [1.888, 8.167, 5.586], [1.458, 5.785, 4.488], [8.95, 8.049, 2.728]], "Si": [[5.918, 10.084, 2.279], [10.547, 8.287, 2.459], [1.129, 6.751, 5.716], [0.941, 10.412, 0.729], [2.121, 2.886, 9.595], [7.302, 7.057, 10.078], [3.523, 0.653, 1.716], [7.014, 1.031, 6.368], [6.999, 3.207, 4.45], [9.018, 3.501, 2.029], [4.361, 3.195, 3.061], [5.009, 9.898, 6.093], [9.636, 8.165, 6.117], [0.635, 4.966, 7.947], [11.114, 9.865, 7.917], [4.145, 8.146, 3.56], [2.779, 8.089, 10.562], [2.691, 5.393, 3.527], [0.409, 2.4, 6.033], [8.496, 2.902, 10.384], [5.562, 8.098, 0.931], [9.798, 7.316, 8.802], [10.925, 1.15, 9.699], [1.583, 9.175, 4.337], [2.184, 0.035, 6.373], [5.159, 9.097, 8.839]]}}, "structure_relaxed_by_dft": {"cubic_cell_side_angstrom": 11.129, "positions_angstrom": {"B": [[3.113, 5.951, 7.206], [9.578, 0.755, 7.436], [8.21, 7.68, 3.841], [6.676, 4.494, 9.455]], "La": [[3.699, 5.022, 0.183], [10.777, 5.559, 0.278], [0.794, 2.511, 2.25], [5.529, 1.589, 9.751], [6.509, 6.545, 6.155], [8.768, 11.101, 1.118], [4.272, 3.257, 6.512]], "N": [[4.356, 5.648, 7.033], [8.647, 4.036, 0.447], [1.733, 6.074, 7.191], [8.979, 7.261, 10.242], [0.013, 0.488, 0.07], [10.259, 0.057, 8.547], [5.467, 8.427, 2.592]], "O": [[0.118, 7.063, 1.795], [3.824, 6.559, 3.642], [6.53, 4.329, 5.545], [5.32, 10.65, 8.976], [1.657, 10.689, 4.914], [1.987, 0.046, 1.783], [10.426, 4.296, 2.269], [1.514, 10.305, 7.566], [3.301, 2.007, 2.66], [0.1, 8.803, 3.865], [7.669, 1.935, 5.191], [8.848, 7.598, 7.464], [10.297, 1.506, 6.547], [7.885, 3.716, 3.211], [3.503, 2.846, 8.785], [6.123, 9.646, 0.641], [3.71, 8.511, 9.266], [7.745, 1.483, 10.795], [0.489, 2.596, 4.475], [10.536, 5.843, 8.566], [2.164, 3.103, 0.075], [7.314, 6.722, 3.985], [5.523, 4.176, 10.041], [6.311, 10.798, 5.778], [2.008, 6.709, 10.48], [4.039, 7.714, 0.497], [7.593, 3.491, 9.129], [9.483, 1.919, 2.074], [4.876, 4.059, 1.865], [2.172, 4.948, 2.087], [6.529, 6.889, 0.413], [6.978, 5.8, 9.063], [5.336, 8.765, 7.227], [5.517, 2.566, 4.01], [10.662, 6.948, 5.816], [0.31, 3.825, 6.87], [1.343, 4.311, 9.233], [1.891, 1.658, 6.444], [7.247, 10.754, 2.771], [8.497, 8.406, 5.041], [11.003, 8.465, 8.738], [8.236, 0.58, 7.342], [4.65, 8.813, 4.95], [1.878, 9.36, 11.03], [3.791, 10.929, 6.403], [2.697, 8.859, 3.209], [4.091, 0.951, 0.284], [4.572, 10.923, 2.608], [5.905, 1.859, 7.202], [3.452, 4.069, 4.187], [1.205, 1.664, 9.083], [6.439, 8.263, 9.441], [10.391, 9.548, 6.476], [10.844, 9.628, 1.534], [9.954, 2.471, 9.718], [1.899, 8.174, 5.589], [1.452, 5.786, 4.501], [8.955, 8.09, 2.722]], "Si": [[5.916, 10.078, 2.283], [10.56, 8.296, 2.465], [1.133, 6.758, 5.729], [0.951, 10.418, 0.718], [2.112, 2.876, 9.606], [7.325, 7.05, 10.096], [3.528, 0.657, 1.721], [7.019, 1.029, 6.366], [6.997, 3.213, 4.448], [9.001, 3.504, 2.013], [4.355, 3.199, 3.068], [5.014, 9.9, 6.093], [9.634, 8.175, 6.126], [0.641, 4.974, 7.957], [11.114, 9.871, 7.915], [4.136, 8.149, 3.56], [2.794, 8.094, 10.558], [2.674, 5.394, 3.528], [0.414, 2.411, 6.036], [8.501, 2.889, 10.384], [5.574, 8.09, 0.937], [9.804, 7.323, 8.812], [10.923, 1.146, 9.701], [1.585, 9.185, 4.343], [2.191, 0.046, 6.378], [5.184, 9.093, 8.84]]}}, "notes_on_the_results": {"known_limit": "Over the 6 cells of amorphous Si₇₁La₂₀B₉ oxynitride with 11% N, 2 of the 20 B atoms have only two neighbours. The learned potential's fast quench often leaves such atoms, so boron's coordination here, and the properties that depend on it, needn't be a real glass's."}, "run_times": ["melt and quench on the learned potential PET-MAD-S 1.6 (with VASP's single points, to correct its pressure), 6 runs (102 atoms): 6,669 to 8,449 s each on 4 vCPUs (AMD EPYC).", "r²SCAN+rVV10 relaxation in VASP, 6 runs (102 atoms): 477 to 2,293 s each on 16 vCPUs (AMD EPYC).", "r²SCAN response to a field in VASP, 4 runs (102 atoms): 1,145 to 2,694 s each on 16 vCPUs (AMD EPYC, Intel Xeon).", "r²SCAN+rVV10 force constants in VASP, 4 runs (102 atoms): 893 to 1,158 s each on 16 vCPUs (AMD EPYC).", "r²SCAN+rVV10 elastic constants in VASP, 6 runs (102 atoms): 1,142 to 1,384 s each on 16 vCPUs (AMD EPYC).", "HSE06 levels in VASP, 4 runs (102 atoms): 236 to 278 s each on 16 vCPUs (AMD EPYC).", "r²SCAN optical spectrum in VASP, 4 runs (102 atoms): 598 to 1,344 s each on 16 vCPUs (AMD EPYC, Intel Xeon).", "r²SCAN response to a field in VASP (again, by damped steps, as the Born charges had missed their sum rule) (102 atoms): 2,436 s on 16 vCPUs (AMD EPYC)."]}